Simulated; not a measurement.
{"formula": "LaCo4P12", "space_group": "Im-3", "property": "Bader charges", "method": {"name": "r²SCAN, with Bader's analysis of the density", "program": "our DFT code", "known_error": "In our tests on over 100 crystals, our DFT code's and VASP's mean charges of an element differed by 0.01 e in the median, and by about 0.3 e at most, in perchlorates, where our DFT code's match a calculation with all the electrons."}, "notes": ["A Bader charge is not an oxidation state: in a salt it's usually smaller, and in an alloy it also counts how the atoms share the space.", "Our own script averages the atoms' charges, and gives any maximum of the density on a bond between two like atoms of a non-metal or metalloid to those atoms.", "Electrons between the atoms, as in an electride, count as an atom's unless the density has a maximum there.", "The remaining notes are on the crystal's structure and ground state.", "r²SCAN puts the magnetic metals Cr, Fe and Co too low in energy beside many of their compounds, so one that has been made can seem unstable, most of all where that element is among its competing phases."], "values": {"mean_charges_e": {"La": 1.61, "Co": 0.16, "P": -0.19}, "mean_basin_volumes_Å3": {"La": 18.1, "Co": 10.3, "P": 14.8}}, "structure": {"cell": {"a": 7.802}, "sites": [["La", "2a", 0, 0, 0], ["Co", "8c", 0.25, 0.25, 0.25], ["P", "24g", 0, 0.1499, 0.3559]], "relaxed_in": "r²SCAN", "starting_structure": "a calculated one from the Alexandria database"}, "ground_state": {"method": "r²SCAN", "program": "our DFT code", "energy_above_hull_meV_per_atom": 103, "magnetic_order": "none"}, "run_times": {"this_property": ["Our DFT code, r²SCAN single point with Bader charges (17 atoms, 8×8×8 k-mesh): 36 s on 4 vCPUs (AMD EPYC)."]}}